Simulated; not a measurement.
{"material": "amorphous SiO₂/largely crystalline HfO₂ with an oxide layer of 50% Gd and 50% Sm", "family": "dipole layers between amorphous silica and largely crystalline hafnia", "design": {"dopant": "Sm", "codopant": "Gd", "share": 50}, "added_cations_1e14_per_cm2": {"Gd": 3.63, "Sm": 3.63}, "method": "Learned potentials made this structure. NEP89 quenched the two films, and PET-MAD relaxed them, and then, with every mass set to 25 u, melted the middle of the stack at 5000 K, held it at 3200 K for 4.5 ps, cooled it to 1400 K in 9 ps and then to 100 K, and relaxed it. r²SCAN in VASP at 420 eV (PAW, Γ point, dipole correction) then relaxed it for up to 12 steps, towards 0.12 eV/Å. Atoms tagged 0 stayed where the potentials put them, and those tagged 2 moved as one body. A threshold shift is the vacuum step of a blank, which is the same stack with a layer of HfO₂, less this stack's. The learned potential is poor for open 4f shells, so it melted Y in place of Gd, and only the DFT relaxation tells the two apart. There Gd is trivalent, with its 4f electrons held in the core, so their levels are left out of the gap. The learned potential is poor for open 4f shells, so it melted Y in place of Sm, and only the DFT relaxation tells the two apart. There Sm is trivalent, with its 4f electrons held in the core, so their levels are left out of the gap. Our DFT code has no PAW file of Eu, Gd or Yb with 4f in the core, so VASP calculated these cells. The undoped ones are our DFT code's.", "check_against_measurements": "This method missed its check: for six elements, differences between mean shifts were 0.32 V off, where 0.25 was allowed and predicting no change gives 0.44. That supports a large change's direction, and not its size. The other quantities are unchecked. Measured with Gd alone, in other stacks: about −0.35 V from a cap of unknown dose, though +0.11 V without the gate's silicon overlayer (Caraveo-Frescas et al., Applied Physics Letters, 2012). No measured shift was compared for Sm.", "limits": "There is no silicon channel, gate metal or fixed charge, and the layer was put at the interface by hand. The potentials have no explicit long-range electrostatics. PET-MAD's energies favour large dipoles more than r²SCAN's do, so it probably exaggerates differences between layers. The slab's free faces can set its gap. The melt's height is fixed by an assumed volume for each oxide, which the added thickness mostly repeats.", "note": "This is one small glass. Its step scatters from glass to glass by 0.6 to 1.2 V, depending on the layer, so only the mean of many is a prediction. A state's shares are of its weight inside VASP's PAW spheres, and another division would give other shares.", "caution": "Some of these results are doubtful; see the notes after them.", "zero_of_the_shifts": "The blank only adds HfO₂ to HfO₂, which should shift nothing, yet its vacuum step lies 0.26 ± 0.05 V from that of the stack with no layer, for an unknown cause. So the zero of these shifts is unsure by about that much, and those from the blank were mostly more negative than the measured ones.", "threshold_shift_of_all_cells_V": {"mean": -0.564, "standard_error": 0.083, "cells": 127, "mean_from_the_stack_with_no_layer": -0.296}, "r2SCAN": {"vacuum_step_hafnia_less_silica_eV": -0.765, "slab_gap_eV": 4.162, "highest_filled_state_shares": {"O": 0.89, "Si": 0.01, "Hf": 0.01, "Gd": 0.07, "Sm": 0.02}, "lowest_empty_state_shares": {"O": 0.19, "Si": 0.0, "Hf": 0.81, "Gd": 0.0, "Sm": 0.0}, "threshold_shift_V": -0.53, "largest_force_left_eV_per_angstrom": 0.137, "dopants": {"Gd": {"effective_coordination_number": 4.64, "oxygen_bond_angstrom": 2.257, "share_of_its_oxygens_on_Si": 0.53, "share_of_its_oxygens_on_Hf": 0.47}, "Sm": {"effective_coordination_number": 5.6, "oxygen_bond_angstrom": 2.323, "share_of_its_oxygens_on_Si": 0.37, "share_of_its_oxygens_on_Hf": 0.63}}, "Si_O_Si_bridges": 41, "oxygens_on_one_Si": 14, "O_O_bonds": 0}, "structure_from_the_learned_potentials": {"cell_angstrom": [10.5, 10.5, 29.0], "elements": "O O Si O O O O Si O O O Si O O O Si O Si Si O O O O O O O Si O Si Si O O O Si O O Si O Si O Si O O O O Si O O Si O Si O O O O Si O O Si O O Si Si O O Si Si O Si Si O O O O Hf O O O O O O O O O Hf Hf O Hf Hf O O Hf O Hf O O O Hf O Hf Hf O O O O O O Hf Hf O O O Hf Hf O O Hf O Hf O O Hf O O O Hf O O O O Hf Hf O Hf O O O Hf O O O O Hf Hf Gd O O O O Gd Sm O Sm O O O Sm O O Sm O Gd O Gd", "tags": "10001001100001100100101100100110101011111001100111110011100001001111001122121112221222121112211211212121222122111212121122221221111222112111212111111111111111111111", "positions_angstrom": [[6.251, 8.428, 9.729], [10.329, 9.98, 5.27], [3.38, 1.358, 5.973], [6.757, 5.049, 8.166], [0.731, 9.163, 9.701], [6.169, 8.656, 5.469], [4.841, 9.188, 7.652], [5.118, 2.012, 11.771], [4.42, 9.107, 13.776], [3.032, 5.545, 5.044], [8.821, 7.913, 5.346], [7.364, 7.682, 6.013], [7.902, 3.769, 6.198], [8.513, 7.147, 9.992], [2.338, 2.65, 9.536], [0.332, 0.782, 6.088], [10.494, 8.426, 7.378], [3.808, 2.299, 9.016], [10.331, 9.633, 8.467], [9.469, 2.91, 8.194], [0.14, 3.018, 10.665], [4.723, 3.605, 8.794], [4.692, 6.514, 8.356], [4.606, 1.604, 10.26], [10.488, 4.592, 6.489], [1.016, 7.548, 5.079], [9.249, 3.051, 9.798], [3.54, 8.05, 5.707], [9.413, 3.357, 6.633], [5.59, 9.044, 14.884], [8.208, 5.059, 18.34], [0.295, 0.471, 7.691], [9.647, 8.813, 14.236], [10.304, 8.426, 5.748], [6.392, 1.007, 12.032], [1.853, 0.997, 5.652], [8.406, 9.807, 13.921], [7.654, 5.654, 12.08], [1.492, 3.819, 10.228], [8.746, 10.481, 12.418], [10.309, 7.808, 15.342], [9.912, 2.078, 5.766], [6.963, 6.157, 5.709], [8.466, 2.531, 12.842], [0.998, 4.902, 9.028], [3.625, 4.202, 5.811], [1.872, 6.428, 7.21], [3.981, 1.98, 12.864], [7.785, 8.288, 9.117], [3.689, 8.198, 10.013], [5.352, 5.122, 8.977], [8.356, 1.802, 10.345], [3.558, 1.579, 7.58], [3.666, 2.724, 5.121], [5.501, 5.562, 10.541], [4.843, 8.1, 8.896], [5.926, 3.477, 12.001], [4.324, 0.111, 5.506], [2.386, 6.914, 5.726], [5.187, 4.408, 6.178], [7.48, 7.823, 7.612], [8.838, 5.867, 10.958], [4.714, 9.126, 6.05], [2.556, 3.998, 7.034], [10.323, 6.115, 11.516], [7.975, 1.338, 11.861], [6.128, 5.086, 11.984], [2.27, 4.767, 11.216], [6.7, 4.818, 6.555], [1.29, 4.928, 7.446], [8.64, 4.512, 10.071], [8.738, 9.601, 8.967], [6.392, 5.716, 23.891], [1.142, 8.47, 22.131], [2.027, 10.145, 16.564], [1.134, 5.742, 21.939], [0.894, 5.152, 17.619], [3.418, 8.692, 17.353], [1.066, 9.973, 18.222], [4.646, 8.472, 22.119], [4.644, 0.496, 21.934], [6.392, 0.466, 23.887], [0.484, 0.766, 15.762], [2.89, 5.717, 23.885], [9.895, 9.59, 22.428], [8.14, 1.752, 23.524], [0.172, 6.301, 14.769], [8.141, 7.001, 23.521], [5.208, 1.535, 16.885], [2.912, 9.346, 20.293], [5.616, 10.344, 15.854], [4.642, 1.754, 23.518], [4.641, 3.22, 22.128], [5.291, 1.338, 20.039], [6.538, 4.476, 20.253], [9.892, 8.154, 23.956], [4.419, 5.406, 17.323], [8.053, 9.958, 19.596], [6.39, 8.157, 23.943], [4.72, 4.98, 19.298], [4.642, 7.006, 23.512], [5.168, 3.201, 15.495], [6.39, 2.907, 23.952], [7.662, 8.032, 19.282], [1.138, 3.217, 22.128], [9.889, 5.712, 23.891], [8.148, 8.466, 22.131], [1.053, 8.696, 19.693], [9.887, 4.336, 22.421], [9.888, 2.905, 23.948], [9.864, 9.607, 20.357], [9.785, 4.39, 20.318], [8.318, 6.37, 19.874], [2.888, 4.338, 22.421], [3.23, 1.295, 16.193], [2.895, 8.156, 23.942], [4.403, 8.724, 19.093], [9.895, 0.464, 23.9], [9.174, 1.27, 16.784], [9.364, 3.097, 15.494], [2.889, 2.906, 23.948], [2.895, 9.589, 22.417], [8.147, 0.491, 21.943], [4.643, 5.741, 21.935], [10.219, 6.972, 19.843], [1.14, 1.753, 23.52], [2.896, 0.465, 23.885], [6.075, 9.788, 20.293], [2.116, 7.064, 19.016], [5.068, 6.93, 19.421], [8.286, 3.308, 19.425], [6.392, 4.338, 22.422], [8.138, 3.213, 22.128], [1.139, 7.003, 23.52], [7.191, 2.047, 16.819], [8.492, 10.24, 17.769], [8.139, 5.741, 21.939], [1.082, 5.387, 19.568], [3.196, 5.325, 14.905], [2.899, 4.563, 20.148], [1.137, 0.494, 21.939], [1.3, 3.389, 13.723], [6.398, 9.589, 22.417], [5.282, 5.58, 15.435], [4.389, 7.78, 12.17], [9.419, 7.433, 16.607], [1.319, 8.396, 15.712], [2.363, 7.326, 12.241], [7.212, 1.576, 19.751], [9.317, 5.24, 16.393], [1.473, 5.534, 13.181], [8.438, 0.637, 14.847], [2.449, 6.589, 16.745], [9.6, 2.422, 18.345], [5.473, 7.548, 15.583], [4.897, 2.828, 18.723], [3.194, 2.897, 14.624], [7.212, 5.02, 15.368], [5.292, 5.847, 13.144], [7.271, 2.932, 14.752], [7.01, 9.025, 14.003], [1.53, 7.275, 10.281], [4.742, 0.274, 18.485], [10.326, 1.936, 13.916]]}, "structure_after_r2SCAN": {"cell_angstrom": [10.5, 10.5, 29.0], "elements": "O O Si O O O O Si O O O Si O O O Si O Si Si O O O O O O O Si O Si Si O O O Si O O Si O Si O Si O O O O Si O O Si O Si O O O O Si O O Si O O Si Si O O Si Si O Si Si O O O O Hf O O O O O O O O O Hf Hf O Hf Hf O O Hf O Hf O O O Hf O Hf Hf O O O O O O Hf Hf O O O Hf Hf O O Hf O Hf O O Hf O O O Hf O O O O Hf Hf O Hf O O O Hf O O O O Hf Hf Gd O O O O Gd Sm O Sm O O O Sm O O Sm O Gd O Gd", "tags": "10001001100001100100101100100110101011111001100111110011100001001111001122121112221222121112211211212121222122111212121122221221111222112111212111111111111111111111", "positions_angstrom": [[6.239, 8.446, 9.725], [10.329, 9.98, 5.27], [3.38, 1.358, 5.973], [6.757, 5.049, 8.166], [0.735, 9.191, 9.701], [6.169, 8.656, 5.469], [4.841, 9.188, 7.652], [5.066, 1.996, 11.748], [4.261, 9.246, 13.799], [3.032, 5.545, 5.044], [8.821, 7.913, 5.346], [7.364, 7.682, 6.013], [7.902, 3.769, 6.198], [8.453, 7.105, 9.982], [2.31, 2.672, 9.514], [0.332, 0.782, 6.088], [10.494, 8.426, 7.378], [3.78, 2.312, 9.006], [10.331, 9.633, 8.467], [9.469, 2.91, 8.194], [0.111, 3.005, 10.653], [4.723, 3.605, 8.794], [4.698, 6.524, 8.323], [4.552, 1.596, 10.244], [10.488, 4.592, 6.489], [1.016, 7.548, 5.079], [9.216, 3.012, 9.79], [3.54, 8.05, 5.707], [9.413, 3.357, 6.633], [5.445, 9.115, 14.894], [8.042, 5.332, 18.439], [0.295, 0.471, 7.691], [9.495, 8.75, 14.234], [10.304, 8.426, 5.748], [6.338, 0.986, 11.955], [1.853, 0.997, 5.652], [8.288, 9.78, 13.889], [7.579, 5.623, 12.077], [1.458, 3.828, 10.224], [8.634, 10.376, 12.347], [10.142, 7.859, 15.451], [9.912, 2.078, 5.766], [6.963, 6.157, 5.709], [8.444, 2.468, 12.659], [0.958, 4.899, 9.015], [3.625, 4.202, 5.811], [1.872, 6.428, 7.21], [3.96, 1.931, 12.867], [7.769, 8.28, 9.12], [3.667, 8.196, 9.983], [5.338, 5.128, 8.954], [8.338, 1.708, 10.234], [3.558, 1.579, 7.58], [3.666, 2.724, 5.121], [5.463, 5.569, 10.514], [4.837, 8.103, 8.891], [5.861, 3.472, 11.995], [4.324, 0.111, 5.506], [2.386, 6.914, 5.726], [5.187, 4.408, 6.178], [7.48, 7.823, 7.612], [8.764, 5.827, 10.952], [4.714, 9.126, 6.05], [2.556, 3.998, 7.034], [10.239, 6.095, 11.515], [7.925, 1.245, 11.745], [6.036, 5.094, 11.966], [2.248, 4.802, 11.179], [6.7, 4.818, 6.555], [1.29, 4.928, 7.446], [8.573, 4.457, 10.085], [8.74, 9.58, 8.973], [6.356, 5.905, 23.887], [1.106, 8.659, 22.127], [1.914, 10.273, 16.629], [1.098, 5.931, 21.936], [0.829, 5.266, 17.716], [3.338, 8.869, 17.388], [1.044, 10.183, 18.32], [4.61, 8.661, 22.115], [4.609, 0.686, 21.93], [6.356, 0.655, 23.883], [0.444, 0.946, 15.758], [2.854, 5.906, 23.881], [9.859, 9.779, 22.424], [8.104, 1.942, 23.52], [0.191, 6.374, 14.968], [8.105, 7.191, 23.517], [5.159, 1.614, 16.864], [2.901, 9.508, 20.307], [5.538, 10.4, 15.869], [4.606, 1.944, 23.514], [4.605, 3.41, 22.125], [5.28, 1.501, 20.034], [6.442, 4.578, 20.286], [9.856, 8.344, 23.952], [4.375, 5.492, 17.351], [8.043, 10.204, 19.63], [6.354, 8.346, 23.939], [4.666, 5.132, 19.306], [4.606, 7.196, 23.509], [5.055, 3.317, 15.52], [6.354, 3.096, 23.948], [7.627, 8.308, 19.26], [1.102, 3.407, 22.124], [9.853, 5.902, 23.887], [8.112, 8.656, 22.127], [1.029, 8.876, 19.752], [9.851, 4.526, 22.417], [9.853, 3.094, 23.945], [9.832, 9.798, 20.38], [9.776, 4.536, 20.324], [8.262, 6.67, 19.89], [2.852, 4.527, 22.417], [3.193, 1.33, 16.265], [2.859, 8.346, 23.938], [4.372, 8.884, 19.089], [9.859, 0.654, 23.896], [9.08, 1.485, 16.663], [9.286, 3.153, 15.257], [2.853, 3.095, 23.944], [2.859, 9.778, 22.413], [8.111, 0.68, 21.939], [4.607, 5.931, 21.932], [10.163, 7.167, 19.894], [1.104, 1.942, 23.516], [2.86, 0.654, 23.881], [6.058, 9.995, 20.328], [2.048, 7.244, 19.064], [5.05, 7.083, 19.384], [8.206, 3.58, 19.481], [6.356, 4.527, 22.419], [8.102, 3.403, 22.124], [1.103, 7.193, 23.516], [7.097, 2.075, 16.604], [8.604, 10.536, 17.857], [8.103, 5.93, 21.935], [1.044, 5.585, 19.629], [3.124, 5.354, 14.91], [2.861, 4.75, 20.174], [1.101, 0.684, 21.935], [1.201, 3.399, 13.563], [6.362, 9.779, 22.414], [5.184, 5.606, 15.47], [4.359, 7.876, 12.201], [9.182, 7.449, 16.646], [1.087, 8.576, 15.842], [2.316, 7.406, 12.211], [7.204, 1.784, 19.72], [9.224, 5.168, 16.501], [1.375, 5.597, 13.212], [8.4, 0.629, 14.782], [2.334, 6.708, 16.717], [9.309, 2.959, 18.015], [5.272, 7.601, 15.538], [4.86, 2.958, 18.717], [3.058, 2.898, 14.635], [7.116, 5.089, 15.388], [5.203, 5.846, 13.124], [7.142, 3.018, 14.531], [6.855, 9.053, 13.976], [1.514, 7.263, 10.239], [4.781, 0.399, 18.49], [10.286, 1.868, 13.744]]}, "notes_on_the_results": {"known_limit": "Where our DFT code holds a lanthanide's 4f shell in the core, it uses pslibrary's PAW files with an added f projector. That projector was set by agreement with VASP, so a repeat in VASP isn't wholly independent. "}, "run_times": ["melt and quench of 2 cells with the learned potential PET-MAD, 64 runs (164 atoms): 3,923 to 6,856 s each on 4 vCPUs (AMD EPYC).", "r²SCAN relaxation in VASP, 127 runs (164 atoms): 1,276 to 7,498 s each on 16 vCPUs (AMD EPYC, Intel Xeon).", "HSE06 single point in VASP, 4 runs (164 atoms): 1,474 to 2,266 s each on 16 vCPUs (AMD EPYC)."]}